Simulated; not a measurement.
{"formula": "Zr2RuAu", "space_group": "P4/mmm", "property": "orbital make-up of the electronic states", "method": {"name": "r²SCAN, with Löwdin's projections of the states", "program": "our DFT code", "known_error": "In our tests on 61 crystals, our DFT code and VASP agreed within 0.05 eV on a centre and 1 point on a share nine times in ten, but another choice of orbitals often changes a share by 10 to 60% of itself, and typically moves a centre by 0.1 eV, or by 0.3 for an early metal's d and 0.7 for a metal's p."}, "notes": ["Our DFT code projects the states on free atoms' orbitals, made orthogonal by Löwdin's method, and our own script averages over energy, so counts and shares are approximate.", "A shell's centre is the mean energy of the middle 80% of its filled states, over all its element's atoms, and its marks are the means around their 10% and 90% points. Its count includes its share of the bonds, so a formally empty shell has one too.", "Energies are from the Fermi level, and states are counted down to −12 eV, or −17 for Zr 4d. A shell may have gaps between its marks, so its centre is a mean and needn't be a level. Weight in a distant band can pull a mark far out, and the centre too.", "Densities of states are of both spins, and are converged to about 5%, except beside narrow peaks and in dips. Those at the Fermi level are averaged over about 0.1 eV, so beside a steep edge they take in its tail.", "The rest of the states lies in shells that aren't named, such as most elements' outer s, or in no orbital, as between the atoms. Most metals' empty p shells aren't projected on, so their neighbours' counts and shares take in part of that weight.", "These states are calculated without spin–orbit coupling, which would split Au 5d."], "values": {"filled_shells": {"Zr 4d": {"electrons_per_atom": 3.0, "centre_eV": -2.59, "lower_mark_eV": -5.4, "upper_mark_eV": -0.3}, "Ru 4d": {"electrons_per_atom": 7.4, "centre_eV": -2.83, "lower_mark_eV": -4.1, "upper_mark_eV": -1.6}, "Au 5d": {"electrons_per_atom": 9.5, "centre_eV": -5.26, "lower_mark_eV": -6.0, "upper_mark_eV": -3.6}}, "states_at_the_fermi_level_per_eV_per_atom": 0.77, "mean_states_per_eV_per_atom_in_ranges_from_the_fermi_level": {"−1.5 to 0 eV": 0.53, "−0.3 to 0 eV": 0.82, "0 to 0.3 eV": 0.78, "0 to 1.5 eV": 1.0}, "shares_at_the_fermi_level_percent": {"Zr 4d": 65, "Ru 4d": 13, "Au 5d": 5, "the rest": 17}, "states_at_the_fermi_level_per_eV_per_atom_of_its_element": {"Zr 4d": 1.0, "Ru 4d": 0.41, "Au 5d": 0.14}}, "structure": {"cell": {"a": 3.226, "c": 7.171}, "sites": [["Zr", "2g", 0, 0, 0.2304], ["Ru", "1c", 0.5, 0.5, 0], ["Au", "1d", 0.5, 0.5, 0.5]], "relaxed_in": "r²SCAN", "starting_structure": "a calculated one from the Alexandria database"}, "ground_state": {"method": "r²SCAN", "program": "our DFT code", "energy_above_hull_meV_per_atom": 79, "magnetic_order": "none"}, "notes_on_the_results": {"notes": ["Within 1.5 eV of the Fermi level the density of states, per eV and atom and averaged over about 0.1 eV, is highest (1.33) at +0.75 eV. Within 1.5 eV of the Fermi level it is lowest (0.26) at −1.20 eV."]}, "run_times": {"this_property": ["Our DFT code, r²SCAN single point with density of states (4 atoms, 605 k-points, 3,600-point k-mesh for the density of states): 18 s on 4 vCPUs (AMD EPYC)."]}}